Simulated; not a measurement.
{"formula": "MgTi2Ni2", "space_group": "P4/mbm", "property": "optical response and colour of a metal", "method": {"name": "r²SCAN", "program": "dft", "known_error": "In our tests on 21 metals, its reflectance near 633 nm missed the measured one by 4 percentage points in the median, but by 19 to 28 in copper, TiN and AuAl₂, and in an earlier test by 38 in VN."}, "notes": ["The spectrum is that of independent particles, without local fields or spin–orbit coupling. The free electrons' damping isn't calculated, but taken as 0.1 eV. The transitions between bands are smeared by 0.1 eV, and their lifetimes, which would smooth peaks and dips, are left out.", "A reflectance is a flat surface's at normal incidence, and the colour is that of its mirror reflection in daylight. They and ε are means over polarisations. The film is free-standing and has that mean ε, and the sunlight is AM1.5G. The sphere is far smaller than the wavelength, and a value for a range is a mean over photon energy. The dip is the lowest clear local minimum from 390 to 750 nm, and its place is only rough.", "The lowest plasmon is taken as the first energy at which ε₁ rises through zero with an ε₂ under 2, or under 5 if that zero is sharp. The strongest peak of energy loss can lie far higher. Over 8 eV ε₁ often grazes zero, so the plasmon can be many eV wide, and another zero could have counted. Its energy hasn't been tested against measurement."], "values": {"unscreened_plasma_energy_of_free_electrons_eV": 3.09, "least_unscreened_plasma_energy_over_polarisations_eV": 2.51, "polarisation_of_plasmon_and_onset": "along c", "lowest_plasmon_eV": 14.59, "interband_onset_eV": null, "reflectance_percent": {"450 nm": 53, "550 nm": 57, "633 nm": 55, "650 nm": 54}, "permittivity_at_633_nm": {"ε1": 3.6, "ε2": 25}, "dip_in_reflectance": {"wavelength_nm": 410, "reflectance_percent": 48}, "interband_ε2": {"0.5 eV": 82, "0.75 eV": 46, "1 eV": 35, "1.25 eV": 29, "1.5 eV": 25, "2 eV": 25, "3 eV": 14, "5 eV": 6.1}, "colour_CIELAB": {"L*": 80, "a*": -2, "b*": 3, "C*": 3}, "sunlight_absorbed_by_an_opaque_piece_percent": 42, "daylight_through_a_10_nm_film_percent": 19, "width_of_hyperbolic_range_eV": 0.0, "absorption_of_a_small_sphere_in_water_um2_per_um3": {"400 to 700 nm": 14, "700 to 1350 nm": 4.9}, "mean_interband_ε2_from_800_to_2500_nm": 40}, "structure": {"cell": {"a": 7.042, "c": 2.94}, "sites": [["Mg", "2a", 0, 0, 0], ["Ti", "4h", 0.1625, 0.6625, 0.5], ["Ni", "4g", 0.3719, 0.8719, 0]], "relaxed_in": "r²SCAN", "starting_structure": "a calculated one from the Alexandria database"}, "ground_state": {"method": "r²SCAN", "program": "dft", "energy_above_hull_meV_per_atom": 21, "magnetic_order": "none"}, "notes_on_the_results": {"notes": ["The free electrons' plasma energy is 3.09 eV (2.5 across c and 4.0 along c). The plasmon is given for light polarised along c, where the crystal conducts best. That polarisation's ε₁ first rises through zero at 1.62 eV, but with an ε₂ of 22 that is too damped to count as a plasmon. The lowest zero that is sharp, or has little loss, is the plasmon at 14.59 eV.", "For light polarised along c, the ε₂ of the transitions between bands is already over 1 at 0.3 eV, the lowest energy that is looked at, so no onset is given. A clear window, in which it stays under 1 just above the plasmon, is looked for only where the plasmon lies under 5 eV.", "At 633 nm, depending on the polarisation, it reflects 56% across c and 52% along c, a contrast of 4 points.", "The absorption of a small sphere of it in water has no strong, clear peak between 0.5 and 5 eV, but rises to 77 μm² per μm³ by 5 eV. The sphere's plasmon needs ε₁ near −3.5 and a small ε₂.", "From 0.83 eV to 1.61 eV, ε₁ is negative for one polarisation and positive for another, and that is the widest of several such stretches. But to count as hyperbolic it has to be larger in size than ε₂ in both, and no such range is 0.05 eV wide. Within that stretch it comes nearest at 1.40 eV, where ε is 5.5 + 27i across c and −5.4 + 27i along c."]}, "run_times": {"this_property": ["r²SCAN single point with independent-particle optics (10 atoms, 400 k-points, 200-point k-mesh for the optics, 158 bands, k·p interpolation between the k-points): 2.0 min on 4 vCPUs (AMD EPYC)."]}}